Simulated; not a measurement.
{"formula": "Co2TiGa", "space_group": "Fm-3m", "property": "relaxed structure and formation energy", "method": {"name": "r²SCAN", "program": "dft", "known_error": "On magnetic metals in our tests, it missed measured formation enthalpies by 0.08 eV per atom and volumes by 2% on average."}, "notes": ["A learned potential took the relaxation's first steps, and DFT finished it. No distortion of lower symmetry was looked for, except any that an order of spins or orbitals brings, so the crystal may be unstable against one.", "The hull is built from a list of measured and predicted phases of these elements, in the same method. Most of those were relaxed by a learned potential and then loosely by DFT, which in a few left the potential's cell as it was.", "In our tests the cohesive energies of 22 transition metals missed by 0.4 eV per atom on average, and a compound carries its elements' errors in proportion.", "The states at the Fermi level are averaged over about 0.1 eV.", "Our list of phases has no other structure of this formula, so none was compared.", "r²SCAN puts the magnetic metals Cr, Fe and Co too low in energy beside many of their compounds, so one that has been made can seem unstable, most of all where that element is among its competing phases. In our tests, the formation energies of CoSb, Co₂P, Zr₂Co, HfCo₂, FeGe, FeSi and Cr₃Si lay about 0.1 to 0.2 eV per atom above measured ones, but those of Pt's alloys with Cr or Fe (CrPt₃, FePt, FePt₃ and Fe₃Pt) lay about as far below.", "r²SCAN can give a metal moments that are too large, or that the real one lacks, and can choose the wrong order."], "caution": "Some of these results are doubtful; see the notes after them.", "values": {"formation_energy_eV_per_atom": -0.509, "energy_above_hull_meV_per_atom": 0, "cohesive_energy_eV_per_atom": 4.75, "band_gap_eV": 0.0, "states_at_fermi_level_per_eV_per_atom": 0.26, "unenhanced_sommerfeld_coefficient_mJ_per_K2_per_mol_of_atoms": 0.61, "density_g_per_cm3": 7.94, "volume_Å3_per_atom": 12.3, "magnetic_order": "antiferromagnetic", "kind_of_order_is_decided_in_this_method": true, "net_moment_μB_per_formula_unit": 0.0, "dimensions_of_bonding": 3, "is_polar": false, "nearest_neighbours_Å": {"Co–Ga": 2.52, "Co–Ti": 2.52}, "neighbours": {"Co": "4 Ga at 2.52 Å, 4 Ti at 2.52 Å and 6 Co at 2.91 Å", "Ti": "8 Co at 2.52 Å and 6 Ga at 2.91 Å", "Ga": "8 Co at 2.52 Å and 6 Ti at 2.91 Å"}, "lowest_mixture_of_other_formulas": [{"formula": "TiCo3Ga2", "space_group": "P-3m1", "share_of_atoms": 0.5, "formation_energy_eV_per_atom": -0.377, "structure_is_from": "Alexandria"}, {"formula": "Ti2Co3Ga", "space_group": "P-3m1", "share_of_atoms": 0.5, "formation_energy_eV_per_atom": -0.47, "structure_is_from": "Alexandria"}], "energy_above_that_mixture_meV_per_atom": -85}, "measured": ["Measured at an unlisted temperature: a = 5.848 Å (Ooiwa, Journal of the Physical Society of Japan 54, 1581, 1985; COD 1525031). The relaxed volume is 1.6% smaller.", "The measured enthalpy of formation is −0.562 ± 0.027 eV per atom, at 298 K, by direct synthesis calorimetry, taken here to be of the form with space group Fm-3m (Yin et al., 2013).", "The measured net moment is 0.75 μB per formula unit (quoted by Kandpal et al., arXiv:cond-mat/0611179, 2006).", "The measured Curie temperature is 128 K (quoted by Gonçalves et al., arXiv:1612.07071, 2016).", "A measured enthalpy of formation is usually for about 298 K, and from the elements in their standard states. It includes zero-point motion and the heat that the compound and its elements take up from 0 K, which a calculated formation energy leaves out.", "A measured moment includes the orbital part, which a calculation without spin–orbit coupling leaves out.", "Measured: formation enthalpy -217 kJ/mol (give or take 0.027, at 298 K, by direct synthesis calorimetry).", "Measured: formation enthalpy -216.8 kJ/mol (powder, 298 K, high-temperature direct synthesis calorimetry).", "Measured: saturation moment per atom 0.188 μB (at 4.2 or 5 K).", "Measured: saturation moment per atom 0.2 μB (L2_1).", "Measured: volume 12.47 Å³/atom (diffraction).", "Measured: volume 12.50 Å³/atom (diffraction)."], "structure": {"cell": {"a": 5.817}, "sites": [["Co", "8c", 0.25, 0.25, 0.25], ["Ti", "4a", 0, 0, 0], ["Ga", "4b", 0.5, 0.5, 0.5]], "relaxed_in": "r²SCAN", "before_relaxation": {"source": "a measured one from the Crystallography Open Database", "space_group": "Fm-3m", "cell": {"a": 5.848}, "sites": [["Co", "8c", 0.25, 0.25, 0.25], ["Ti", "4a", 0, 0, 0], ["Ga", "4b", 0.5, 0.5, 0.5]]}}, "notes_on_the_results": {"notes": ["The formation energy is relative to ferromagnetic fcc Co (lower in r²SCAN than its usual form), ω-Ti (lower in r²SCAN than its usual form) and α-Ga.", "The relaxed crystal is itself among the listed phases, one from the Materials Project, and the Materials Project or the COD lists a sample in its space group.", "In its magnetic order, a distortion strains the crystal by up to 2.5%, which is averaged out in the structure that is given.", "Its electrons could fill whole bands, but these overlap the next by at least 1.95 eV."]}, "run_times": {"relaxation_and_ground_state": ["r²SCAN single point, 12 runs: from 2 s (4 atoms, 1,024 k-points, light settings) to 90 s (4 atoms, 1,024 k-points, spin-polarised, light settings) on 4 vCPUs, summing to 4.5 min.", "r²SCAN relaxation (4 atoms, 9×9×9 k-mesh, spin-polarised, 4 steps): 28 s on 4 vCPUs (AMD EPYC).", "r²SCAN relaxation, 2 runs (spin-polarised): 37 s (4 atoms, 16×16×16 k-mesh, 4 steps) and 59 s (8 atoms, 392 k-points, 5 steps) on 16 vCPUs (AMD EPYC).", "r²SCAN single point with band energies (8 atoms, 864 k-points, bands at 207 k-points, spin-polarised): 59 s on 16 vCPUs (AMD EPYC).", "Together these used 61 vCPU-minutes."]}}